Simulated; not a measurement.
{"formula": "Cs2CdBr2Cl2", "space_group": "I4/mmm", "property": "phonon spectrum", "method": {"name": "harmonic phonons by finite displacements in r²SCAN+rVV10", "program": "Our DFT code for the forces and phonopy 4.13 for the interpolation, with our own scripts for the force constants and sums", "known_error": "In our tests of r²SCAN on insulators without moments, the highest optical frequency at Γ, without any longitudinal shift, was typically 1.3% from the measured one (91 crystals) and the entropy at 298 K 1.2% (62), with nine in ten within about 6 and 4%, but one soft polar mode was 30% too low."}, "notes": ["The force constants are from frozen waves at 4 distinct wavevectors, on a superlattice that is at least 10 Å across.", "The LO–TO splitting is from Born charges and ε∞ found by perturbation theory in our DFT code with r²SCAN.", "The optical frequencies at Γ are without the shift of the longitudinal modes.", "The sums over the modes are given whether or not the crystal survives to each temperature, and leave out anharmonicity and thermal expansion.", "An instability between the calculated wavevectors could be missed, as could a weak one to a uniform strain.", "The Debye temperature is that of a Debye spectrum with the same mean frequency, and can lie far from the usual one, which rests on the sound waves.", "The dispersion's lines are in the reciprocal axes of the conventional cell, and run from Γ up to the wave that doubles the primitive cell. A point with * is interpolated, which is least sure for the lowest branches, and can make a real mode imaginary. At ζ = 0 the longitudinal modes have their shift for that direction.", "Wavevectors q are in the reciprocal axes of the conventional cell.", "The remaining notes are on the crystal's structure and ground state.", "The gap of a halide in r²SCAN+rVV10 is typically 25 to 35% too narrow, by our tests."], "caution": "Some of these results are doubtful; see the notes after them.", "structure": {"cell": {"a": 5.288, "c": 17.422}, "sites": [["Cs", "4e", 0, 0, 0.3632], ["Cd", "2a", 0, 0, 0], ["Br", "4e", 0, 0, 0.1569], ["Cl", "4c", 0, 0.5, 0]], "relaxed_in": "r²SCAN+rVV10", "starting_structure": "a calculated one, made by putting other elements into a structure from the Materials Project or the Crystallography Open Database and relaxing it with the learned potential PET-OMat"}, "values": {"has_imaginary_modes": null, "highest_frequency_cm-1": 258, "optical_frequencies_at_gamma_cm-1": [41, 41, 58, 58, 70, 71, 71, 72, 74, 74, 108, 108, 110, 125, 128, 156, 227, 227], "highest_longitudinal_frequency_at_gamma_cm-1": 250, "frequencies_at_zone_boundary_cm-1": {"q = (0, 0, 1)": [9, 9, 40, 40, 49, 53, 59, 59, 63, 72, 72, 73, 73, 108, 108, 110, 138, 143, 171, 227, 227], "q = (1/2, 0, 1/2)": [44, 45, 46, 48, 52, 54, 62, 66, 68, 72, 72, 75, 107, 114, 115, 116, 124, 135, 157, 226, 232], "q = (1/2, 1/2, 0)": [45, 47, 49, 51, 51, 56, 57, 58, 73, 74, 74, 79, 101, 120, 120, 129, 129, 142, 153, 157, 258]}, "dispersion_cm-1": {"(ζ, 0, 0)": {"ζ = 0": [0, 0, 0, 41, 41, 58, 59, 71, 71, 72, 74, 74, 80, 108, 110, 125, 128, 134, 156, 227, 250], "ζ = 1/4*": [20, 27, 42, 46, 50, 57, 63, 64, 71, 72, 76, 76, 93, 112, 113, 121, 123, 132, 156, 227, 243], "ζ = 1/2*": [41, 46, 48, 48, 52, 55, 61, 66, 68, 72, 72, 74, 107, 114, 115, 116, 123, 136, 157, 226, 232], "ζ = 3/4*": [28, 39, 40, 45, 52, 57, 59, 62, 68, 71, 71, 72, 95, 112, 112, 112, 128, 134, 162, 227, 236], "ζ = 1": [9, 9, 40, 40, 49, 53, 59, 59, 63, 72, 72, 73, 73, 108, 108, 110, 138, 143, 171, 227, 227]}, "(ζ, ζ, 0)": {"ζ = 0": [0, 0, 0, 41, 41, 58, 59, 71, 71, 72, 74, 74, 80, 108, 110, 125, 128, 134, 156, 227, 250], "ζ = 1/8*": [13, 20, 32, 43, 47, 62, 66, 68, 70, 72, 75, 75, 84, 106, 112, 124, 124, 135, 155, 220, 252], "ζ = 1/4*": [29, 34, 46, 53, 54, 62, 63, 66, 70, 70, 75, 93, 96, 99, 116, 118, 121, 138, 155, 199, 256], "ζ = 3/8*": [43, 44, 48, 49, 56, 58, 60, 60, 71, 72, 75, 86, 102, 118, 119, 120, 123, 142, 154, 172, 258], "ζ = 1/2": [45, 47, 49, 51, 51, 56, 57, 58, 73, 74, 74, 79, 101, 120, 120, 129, 129, 142, 153, 157, 258]}, "(0, 0, ζ)": {"ζ = 0": [0, 0, 0, 41, 41, 58, 58, 71, 71, 71, 74, 74, 75, 108, 108, 110, 128, 141, 177, 227, 227], "ζ = 1/4*": [4, 4, 15, 41, 41, 58, 58, 67, 71, 71, 74, 74, 76, 108, 108, 110, 129, 142, 176, 227, 227], "ζ = 1/2*": [7, 7, 29, 41, 41, 59, 59, 60, 71, 71, 74, 74, 74, 108, 108, 110, 133, 142, 174, 227, 227], "ζ = 3/4*": [9, 9, 40, 40, 41, 55, 59, 59, 68, 71, 71, 74, 74, 108, 108, 110, 136, 143, 172, 227, 227], "ζ = 1": [9, 9, 40, 40, 49, 53, 59, 59, 63, 72, 72, 73, 73, 108, 108, 110, 138, 143, 171, 227, 227]}}, "density_of_states": {"bin_width_cm-1": 20, "percent_of_modes": [1, 5, 24, 25, 5, 14, 11, 5, 1, 1, 2, 2, 4]}, "mean_frequency_cm-1": 96, "mean_frequency_by_element_cm-1": {"Cs": 56, "Cd": 103, "Br": 82, "Cl": 144}, "debye_temperature_of_the_mean_frequency_K": 183, "widest_gap_cm-1": 10, "branch_groups": [{"branches": 18, "range_cm-1": [0, 143], "kinetic_energy_percent": {"Cs": 33, "Br": 30, "Cl": 23, "Cd": 14}}, {"branches": 3, "range_cm-1": [153, 258], "kinetic_energy_percent": {"Cl": 62, "Br": 20, "Cd": 18}}], "zero_point_energy_meV_per_atom": 17.8, "vibrational_free_energy_meV_per_atom": {"50 K": 16, "100 K": 7, "200 K": -26, "298 K": -70, "600 K": -251, "1000 K": -551}, "vibrational_entropy_J_per_K_mol_atoms": {"50 K": 10.5, "100 K": 23.0, "200 K": 38.6, "298 K": 48.3, "600 K": 65.5, "1000 K": 78.2}, "isochoric_heat_capacity_J_per_K_mol_atoms": {"50 K": 14.7, "100 K": 20.9, "200 K": 23.7, "298 K": 24.4, "600 K": 24.8, "1000 K": 24.9}, "isochoric_specific_heat_at_298_K_J_per_g_K": 0.28, "mean_on_site_force_constant_N_per_m": {"Cs": 28, "Cd": 85, "Br": 38, "Cl": 51}, "rms_displacement_along_one_axis_at_298_K_Å": null, "rms_displacement_along_one_axis_at_0_K_Å": null, "rms_displacement_by_axis_at_298_K_Å": null}, "ground_state": {"method": "r²SCAN+rVV10", "program": "our DFT code", "energy_above_hull_meV_per_atom": 0, "magnetic_order": "none"}, "repeats": [{"of": "harmonic phonons", "report": ["Where the record gives no value, any figure that this repeat has for it isn't a value either.", "VASP repeated the harmonic phonons with r²SCAN+rVV10, on our DFT code's structure, at all its wavevectors. The Born charges and ε∞ are our DFT code's.", "Stability of the harmonic phonons in r²SCAN+rVV10: no mode is imaginary at the wavevectors that were calculated, and the interpolation finds none between them, though it can miss a weak instability to a uniform strain.", "At Γ the optical modes are at 41 (×2), 58 (×2), 71, 71 (×2), 72, 74 (×2), 108 (×2), 110, 125, 128, 155 and 227 (×2) cm⁻¹. That is without the field of a longitudinal wave, with which the highest is 249 cm⁻¹. The whole spectrum's top is 258 cm⁻¹.", "On the zone's boundary, where a wave doubles the cell, the lowest mode at each point is 10 cm⁻¹ at q = (0, 0, 1), 44 cm⁻¹ at q = (1/2, 0, 1/2) and 45 cm⁻¹ at q = (1/2, 1/2, 0). The softest has 43% of its kinetic energy on Cs, 27% on Br, 19% on Cd and 12% on Cl, and moves the atoms mostly perpendicular to c. Here q is in the reciprocal axes of the conventional cell.", "Branches, with each element's share of their kinetic energy: 18 from 0 to 143 cm⁻¹ (33% Cs, 30% Br, 23% Cl, 14% Cd); 3 from 152 to 258 cm⁻¹ (62% Cl, 20% Br, 18% Cd). The gap between them is 9 cm⁻¹ wide, and the frequency of its upper edge is 1.06 times that of its lower edge.", "The mean frequency is 95 cm⁻¹. By element it is 57 for Cs, 103 for Cd, 82 for Br and 144 for Cl. At 298 K the root-mean-square displacement along one axis, averaged over all directions, is 0.159 Å for Cs, 0.126 Å for Cd, 0.161 Å for Br and 0.151 Å for Cl. No displacement here counts as a value, and each may be far off, since they rest on a mode that is too near zero beside the calculation's noise.", "The zero-point energy is 17.8 meV per atom, and the vibrational free energy, with it, is −70 meV per atom at 298 K, −251 at 600 K and −551 at 1000 K. At 298 K the entropy is 48.3 and the heat capacity at constant volume 24.4 J/(K·mol of atoms), which is 98% of 3R. These leave out anharmonicity and thermal expansion.", "For this check both codes moved the atoms by about 0.025 Å, and not the first run's 0.003, so our test by energy that the electrons kept their state is looser. VASP's energy at rest isn't tested, since the codes' energies can't be compared.", "VASP repeated the forces on our DFT code's structure."], "run_times": {"this_calculation": ["Our DFT code, r²SCAN+rVV10 single point, 8 runs (7 atoms, 72 k-points): 20 to 47 s each on 4 vCPUs (Intel Xeon), summing to 5.6 min.", "Our DFT code, r²SCAN+rVV10 single point, 16 runs (14 atoms, 36 k-points): 6 to 18 s each on 16 vCPUs, summing to 2.7 min.", "phonopy, phonon spectrum and thermal properties from given force constants (7 atoms): 2 s on 4 vCPUs (AMD EPYC)."]}}], "notes_on_the_results": {"notes": ["The zone's boundary is listed only where a wave doubles the cell. The softest mode there has 43% of its kinetic energy on Cs, 27% on Br, 19% on Cd and 12% on Cl, and moves the atoms mostly perpendicular to c.", "A mode at Γ or on the zone's boundary is too soft, beside the calculation's noise, to be sure of its frequency or that it's real, so the displacements are unsettled and may be far off, and the sums at 50 to 200 K are less sure than the rest."]}, "run_times": {"this_property": ["Our DFT code, r²SCAN+rVV10 single point, 9 runs (7 atoms, 72 k-points): 19 to 34 s each on 4 vCPUs (Intel Xeon), summing to 4.8 min.", "Our DFT code, r²SCAN+rVV10 single point, 16 runs (14 atoms, 36 k-points): 6 to 28 s each on 16 vCPUs, summing to 3.4 min.", "Our DFT code, r²SCAN DFPT permittivity and Born charges with their ground state (7 atoms, 36 k-points, further k-points of its own for the field's response): 36 s on 4 vCPUs (Intel Xeon).", "phonopy, phonon spectrum and thermal properties from given force constants (7 atoms): 2 s on 4 vCPUs (AMD EPYC).", "phonopy, phonon density of states from given force constants (7 atoms): 1 s on 4 vCPUs (AMD EPYC).", "phonopy, phonon dispersion from given force constants (7 atoms): 1 s on 4 vCPUs (AMD EPYC).", "Together these used 76 vCPU-minutes."]}}